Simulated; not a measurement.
{"formula": "V2Ru2Ge", "space_group": "R-3m", "property": "plasma frequency and Fermi velocity", "method": {"name": "r²SCAN", "program": "The DFT code and BoltzTraP2 26.3.1", "known_error": "In our tests on 28 metals, its plasma frequencies missed the measured ones by 13% in the median and were mostly too high, most of all in the magnets Fe and FeSn, at 1.7 and 2.6 times the measured."}, "notes": ["BoltzTraP2 interpolated the bands from 299 irreducible k-points. The sums over the Fermi surface are at 300 K, without spin–orbit coupling. The plasma frequency is Drude's, unscreened. All electrons are taken to have one mean free path λ, which isn't calculated. Correlations that make electrons heavier are left out."], "values": {"plasma_frequency_eV": 4.05, "rms_fermi_velocity_1e5_m_per_s": 4.39, "resistivity_times_mean_free_path_1e-16_ohm_m2": 14.1, "lowest_plasma_frequency_eV": 4.0, "highest_plasma_frequency_eV": 4.15, "resistivity_times_mean_free_path_along_best_axis_1e-16_ohm_m2": 13.8, "resistivity_times_mean_free_path_along_worst_axis_1e-16_ohm_m2": 14.5}, "structure": {"cell": {"a": 4.165, "c": 13.235}, "sites": [["V", "6c", 0, 0, 0.2013], ["Ru", "6c", 0, 0, 0.3987], ["Ge", "3a", 0, 0, 0]], "relaxed_in": "r²SCAN", "starting_structure": "a calculated one from the Alexandria database"}, "ground_state": {"method": "r²SCAN", "program": "dft", "energy_above_hull_meV_per_atom": 6, "magnetic_order": "none"}, "notes_on_the_results": {"notes": ["The plasma frequency is 4.00 eV in the ab plane and 4.15 along c, with a root mean square of 4.05. On their own k-mesh, these sums have 0.43 states per eV and atom at the Fermi level.", "The resistivity times λ is 13.8 × 10⁻¹⁶ Ω m² in the ab plane and 14.5 along c, with a harmonic mean of 14.1."]}, "run_times": {"this_property": ["r²SCAN single point with band energies, 3 runs (5 atoms, 675 k-points): from 10 s (bands at 146 k-points) to 21 s (bands at 299 k-points) on 4 vCPUs (AMD EPYC), summing to 46 s.", "BoltzTraP2, band interpolation and Boltzmann transport, 2 runs (5 atoms, 5 bands): 8 s (299 irreducible k-points) and 9 s (146 irreducible k-points) on 4 vCPUs (AMD EPYC).", "Together these used 4.2 vCPU-minutes."]}}